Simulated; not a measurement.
{"formula": "Pb7SnTe8", "space_group": "Fm-3m", "property": "band gap's change with temperature", "method": {"name": "the non-adiabatic theory of Allen, Heine and Cardona, with r²SCAN's electrons and harmonic phonons from displaced atoms in a supercell, and a learned potential's thermal expansion", "program": "VASP 6.6.1, with our DFT code for the Born charges, the electronic permittivity and the expansion's effect on the gap; UPET 0.3.1 for the learned potentials; phonopy 4.13.0 to test the phonons; and our own scripts for the force constants, the longest polar waves, Fröhlich's estimate and the expansion", "known_error": "In our tests on tetrahedral group IV, III–V and II–VI semiconductors, 12 slopes near 300 K were typically 12% off measurement, mostly too gentle, and 15 zero-point shifts 40% off (most against the values in Miglio et al., arXiv:2011.12765), mostly too large in size, but other crystals may err far more: in LiH the method missed nearly all of the gap's measured fall from 0 to 300 K."}, "notes": ["Each shift, and each change of the cell, is from the static crystal, whose atoms are at rest. A band edge's shift is positive upward in energy. The edges' wave vectors are the ground state's, and a real or warm crystal may order its valleys otherwise. Excitons, spin–orbit coupling and the phonons' anharmonicity are left out.", "The thermal expansion is by the quasi-harmonic approximation to first order, in the learned potential PET-OMAD, on a structure that the potential relaxed and DFT didn't. Its strains are put on the cell that is given, and DFT gives their effect on the gap.", "Such potentials' expansions are typically 10 to 20% off measurement, and sometimes far more.", "The phonons were calculated in one supercell, of 64 atoms and with one wave vector for its electrons, and interpolated to a mesh of 8×8×8, with a correction for longer polar waves.", "With Te and Pb, spin–orbit coupling can change an edge and its shift.", "The vibrations are calculated without rVV10, in the cell that was relaxed with it.", "Fröhlich's binding, αħω, is what the field of the polar phonons alone would give a carrier at its band edge, and is only for comparison. Its mass is the square of the mean of √m over directions and over the edge's bands, a polar phonon's energy from the edge.", "The gap at 300 K is the ground state's gap without spin–orbit coupling plus the shift, so it has that gap's error.", "The remaining notes are on the crystal's structure and ground state.", "Without spin–orbit coupling, the gap in r²SCAN+rVV10 of a compound of Pb, Bi or Po can be far wider than the real one, as it is in PbTe and Bi₂Te₃.", "With spin–orbit coupling a gap in r²SCAN+rVV10 is usually too narrow, so it needn't be nearer the real one than the gap without."], "caution": "Some of these results are doubtful; see the notes after them.", "values": {"slope_at_300_K_meV_per_K": 0.17, "zero_point_shift_meV": -13, "shift_at_300_K_meV": 34, "change_from_0_to_300_K_meV": 47, "band_gap_at_300_K_in_r²SCAN+rVV10_eV": 0.62, "by_vibrations_at_a_fixed_lattice": {"slope_at_300_K_meV_per_K": 0.02, "zero_point_shift_meV": -22, "shift_at_300_K_meV": -14}, "by_thermal_expansion": {"slope_at_300_K_meV_per_K": 0.15, "zero_point_shift_meV": 9, "shift_at_300_K_meV": 47}, "valence_edge_at_a_fixed_lattice": {"slope_at_300_K_meV_per_K": -0.08, "zero_point_shift_meV": 7, "shift_at_300_K_meV": -15}, "conduction_edge_at_a_fixed_lattice": {"slope_at_300_K_meV_per_K": -0.06, "zero_point_shift_meV": -14, "shift_at_300_K_meV": -29}, "frohlich_coupling": {"hole": 0.32, "electron": 0.45}, "frohlich_binding_meV": {"hole": 5, "electron": 7}, "frohlich_mass_m_e": {"hole": 0.073, "electron": 0.15}, "mean_electronic_permittivity": 25.5, "mean_static_permittivity": null, "mean_polar_phonon_meV": 14, "mean_phonon_meV": 9, "rms_displacement_along_one_axis_pm": {"Sn": {"0 K": 5.0, "300 K": 14.9}, "Te": {"0 K": 4.2, "300 K": 11.1}, "Pb": {"0 K": 4.2, "300 K": 13.5}}, "volume_change_in_a_learned_potential_percent": {"0 K": 0.32, "300 K": 1.8}}, "structure": {"cell": {"a": 12.943}, "sites": [["Pb", "4a", 0, 0, 0], ["Pb", "24d", 0, 0.25, 0.25], ["Sn", "4b", 0.5, 0.5, 0.5], ["Te", "8c", 0.25, 0.25, 0.25], ["Te", "24e", 0.2527, 0, 0]], "relaxed_in": "r²SCAN+rVV10", "starting_structure": "an ordered model of a disordered alloy, made by putting other elements into a structure from the Materials Project or the Crystallography Open Database and relaxing it with the learned potential PET-OMat"}, "ground_state": {"method": "r²SCAN+rVV10", "program": "our DFT code", "energy_above_hull_meV_per_atom": 2, "band_gap_eV": 0.59, "band_gap_with_spin_orbit_eV": 0.0, "magnetic_order": "none"}, "notes_on_the_results": {"notes": ["A check by a second learned potential gave no usable result.", "Halving that mesh moves the shifts at 0 and 300 K by 19 and 12 meV, and the slope by 0.03 meV/K, so they are rough.", "In VASP's runs for the vibrations, the gap between the wave vectors of the ground state's edges is 0.62 eV before any shift.", "The real gap of some compounds of divalent Sn or divalent Pb widens with warming. If this is such a crystal, even the slope's sign may be wrong. After our tests, and with our DFT code, this method gave PbTe +0.03 meV/K in all and −0.08 at a fixed lattice, against a measured +0.3 to +0.5 (quoted in arXiv:1809.02643).", "The static permittivity comes out at about 670, but a soft vibration makes it too large to be sure of, so it isn't among the values."]}, "run_times": {"this_property": ["Our DFT code, r²SCAN single point (16 atoms, 4×4×4 k-mesh): 24 s on 4 vCPUs (Intel Xeon).", "Our DFT code, r²SCAN DFPT permittivity and Born charges with their ground state (16 atoms, 4×4×4 k-mesh, 7×7×7 k-mesh for the density and further k-points of its own for the field's response): 75 s on 16 vCPUs (AMD EPYC).", "The learned potential PET-OMAD, relaxation, and quasi-harmonic phonons in supercells (16-atom unit cell): 75 s on 4 vCPUs (AMD EPYC).", "Our DFT code, r²SCAN+rVV10 single point with band energies, 4 runs (16 atoms, 4×4×4 k-mesh, bands at 8 k-points): 15 to 18 s each on 4 vCPUs, summing to 67 s.", "Our DFT code, r²SCAN+rVV10 single point, 3 runs (16 atoms, 4×4×4 k-mesh): 23 to 24 s each on 4 vCPUs (Intel Xeon), summing to 71 s.", "The learned potential PET-MAD, relaxation, and quasi-harmonic phonons in supercells (16-atom unit cell): 75 s on 4 vCPUs (AMD EPYC).", "The learned potential PET-OMat, relaxation, and quasi-harmonic phonons in supercells (16-atom unit cell): 80 s on 4 vCPUs (AMD EPYC)."]}}